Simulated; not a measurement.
{"formula": "MgVO2", "space_group": "Fd-3m", "property": "Bader charges", "method": {"name": "r²SCAN+U (U = 1 eV on V), with Bader's analysis of the density", "program": "our DFT code", "known_error": "In our tests on over 100 crystals, our DFT code's and VASP's mean charges of an element differed by 0.01 e in the median, and by about 0.3 e at most, in perchlorates, where our DFT code's match a calculation with all the electrons."}, "notes": ["A Bader charge is not an oxidation state: in a salt it's usually smaller, and in an alloy it also counts how the atoms share the space.", "Our own script averages the atoms' charges, and gives any maximum of the density on a bond between two like atoms of a non-metal or metalloid to those atoms.", "The remaining notes are on the crystal's structure and ground state.", "In our tests on oxides, the gap in r²SCAN with a U missed measured ones by 0.5 eV on average, and was about as often too wide as too narrow.", "r²SCAN+U can choose the wrong magnetic order, or give one to a crystal that really has none."], "caution": "The crystal's structure or ground state is in some doubt; see the notes after the results.", "structure": {"origin_choice": 2, "cell": {"a": 8.526}, "sites": [["Mg", "16c", 0, 0, 0], ["V", "16d", 0.5, 0.5, 0.5], ["O", "32e", 0.2459, 0.2459, 0.2459]], "relaxed_in": "r²SCAN+U (U = 1 eV on V)", "starting_structure": "a calculated one from the Open Quantum Materials Database"}, "values": {"mean_charges_e": {"Mg": 1.75, "V": 1.45, "O": -1.6}, "mean_basin_volumes_Å3": {"Mg": 4.4, "V": 9.5, "O": 12.4}}, "ground_state": {"method": "r²SCAN+U", "program": "our DFT code", "energy_above_hull_meV_per_atom": 3, "magnetic_order": "antiferromagnetic"}, "notes_on_the_results": {"notes": ["The remaining notes are on the crystal's structure and ground state.", "The lowest calculated mixture of competing phases rests on the fitted energy of V, with which that metal's compounds are usually off by 0.1 eV for each of its atoms, and seldom by over 0.3. Alloys and other metal-rich compounds of V are left out in r²SCAN+U, and one of them might lower the mixture.", "In its magnetic order, a distortion shifts atoms by up to 0.03 Å, which is averaged out in the structure that is given."]}, "run_times": {"this_property": ["Our DFT code, r²SCAN+U single point with Bader charges (32 atoms, 108 k-points, spin-polarised): 39 s on 16 vCPUs (AMD EPYC)."]}}